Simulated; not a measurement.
{"formula": "LiCaPO4", "space_group": "P31c", "property": "phonon spectrum", "method": {"name": "harmonic phonons by finite displacements in r²SCAN", "program": "Our DFT code for the forces and phonopy 4.13 for the interpolation, with our own scripts for the force constants and sums", "known_error": "In our tests of r²SCAN, 11 of 136 crystals with a measured structure had an imaginary mode, and in 7 crystals whose lowest mode was at 20i to 73i cm⁻¹, VASP's lay within 9 cm⁻¹ of it."}, "notes": ["The force constants are from frozen waves at 4 distinct wavevectors, on a superlattice that is at least 14 Å across.", "The LO–TO splitting is from Born charges and ε∞ found by perturbation theory in our DFT code with r²SCAN.", "The optical frequencies at Γ are without the shift of the longitudinal modes.", "The zone's boundary is listed only where a wave doubles the cell.", "The dispersion's lines are in the reciprocal axes of the conventional cell, and run from Γ up to the wave that doubles the primitive cell. A point with * is interpolated, which is least sure for the lowest branches, and can make a real mode imaginary. At ζ = 0 the longitudinal modes have their shift for that direction. A mode with * that lies below the lowest calculated one may be the interpolation's own error. Only the lowest and the highest modes are listed, and … stands for the rest.", "A negative frequency is an imaginary one.", "The remaining notes are on the crystal's structure and ground state.", "The gap in r²SCAN is typically 20 to 30% too narrow, by our tests."], "caution": "Some of these results are doubtful; see the notes after them.", "values": {"has_imaginary_modes": true, "most_imaginary_frequency_cm-1": -45, "most_imaginary_at": "M", "highest_frequency_cm-1": 1143, "optical_frequencies_at_gamma_cm-1": [41, 42, 83, 83, 106, 106, 125, 125, 126, 127, 144, 144, 147, 156, 156, 157, 162, 168, 168, 175, 175, 185, 190, 190, 199, 199, 200, 206, 206, 210, 210, 213, 220, 220, 233, 233, 238, 238, 238, 254, 254, 256, 265, 270, 270, 272, 286, 286, 296, 317, 320, 355, 355, 362, 366, 382, 382, 394, 394, 405, 405, 421, 421, 427, 433, 433, 446, 446, 457, 459, 459, 468, 468, 476, 476, 509, 509, 510, 523, 523, 540, 569, 569, 572, 572, 583, 586, 586, 591, 591, 591, 610, 610, 613, 613, 618, 621, 627, 658, 920, 924, 949, 951, 977, 979, 981, 981, 983, 983, 1015, 1035, 1047, 1055, 1055, 1062, 1062, 1064, 1078, 1091, 1091, 1100, 1100, 1142], "highest_longitudinal_frequency_at_gamma_cm-1": 1143, "frequencies_at_zone_boundary_cm-1": {"M": [-45, -30, 71, 74, 82, 86, 90, 95, 102, 110, 117, 118, 121, 135, 135, 148, 150, 152, 157, 160, 167, 170, 177, 177, 180, 188, 189, 193, 200, 202, 204, 205, 211, 219, 220, 224, 225, 231, 233, 239, 244, 246, 255, 256, 269, 270, 271, 280, 282, 291, 299, 301, 309, 312, 355, 357, 364, 365, 381, 389, 406, 407, 411, 416, 418, 420, 434, 439, 441, 443, 447, 451, 460, 464, 465, 466, 478, 490, 501, 508, 511, 520, 523, 557, 573, 574, 576, 577, 583, 583, 587, 591, 597, 599, 601, 605, 613, 614, 618, 630, 636, 643, 920, 922, 949, 950, 974, 976, 981, 983, 984, 1010, 1014, 1037, 1044, 1046, 1054, 1060, 1061, 1073, 1085, 1100, 1104, 1114, 1122, 1140], "L": [-38, -38, 63, 63, 82, 82, 102, 102, 114, 114, 121, 121, 128, 128, 144, 144, 156, 156, 162, 162, 171, 171, 177, 177, 183, 183, 190, 190, 198, 198, 206, 206, 215, 215, 218, 218, 226, 226, 242, 242, 248, 248, 254, 254, 262, 262, 273, 273, 285, 285, 292, 292, 309, 309, 361, 361, 368, 368, 375, 375, 411, 411, 415, 415, 419, 419, 439, 439, 442, 442, 454, 454, 458, 458, 469, 469, 479, 479, 510, 510, 519, 519, 528, 528, 574, 574, 578, 578, 581, 581, 591, 591, 600, 600, 607, 607, 612, 612, 625, 625, 634, 634, 921, 921, 951, 951, 975, 975, 982, 982, 993, 993, 1028, 1028, 1055, 1055, 1058, 1058, 1065, 1065, 1092, 1092, 1107, 1107, 1132, 1132], "A": [56, 56, 66, 66, 66, 66, 106, 106, 106, 106, 118, 118, 136, 136, 158, 158, 158, 158, 161, 161, 177, 177, 177, 177, 188, 188, 188, 188, 188, 188, 206, 206, 206, 206, 214, 214, 228, 228, 228, 228, 249, 249, 249, 249, 259, 259, 274, 274, 274, 274, 298, 298, 335, 335, 363, 363, 369, 369, 369, 369, 399, 399, 399, 399, 428, 428, 428, 428, 459, 459, 459, 459, 466, 466, 466, 466, 466, 466, 516, 516, 516, 516, 523, 523, 570, 570, 570, 570, 589, 589, 589, 589, 595, 595, 612, 612, 612, 612, 621, 621, 650, 650, 922, 922, 952, 952, 980, 980, 982, 982, 982, 982, 1034, 1034, 1058, 1058, 1058, 1058, 1068, 1068, 1096, 1096, 1096, 1096, 1140, 1140]}, "dispersion_cm-1": {"(ζ, 0, 0)": {"ζ = 0": [0, 0, 0, 41, 42, 83, 90, 106, 106, 125, 125, 126, 127, 144, 147, 149, 156, 157, "…", 1091, 1096, 1100, 1142, 1143], "ζ = 1/4*": [-27, 21, 48, 53, 70, 85, 92, 98, 103, 110, 123, 125, 129, 134, 141, "…", 1096, 1103, 1104, 1134, 1141], "ζ = 1/2": [-45, -30, 71, 74, 82, 86, 90, 95, 102, 110, 117, 118, 121, 135, 135, "…", 1100, 1104, 1114, 1122, 1140]}, "(ζ, ζ, 0)": {"ζ = 0": [0, 0, 0, 41, 42, 83, 90, 106, 106, 125, 125, 126, 127, 144, 147, 149, 156, 157, "…", 1091, 1096, 1100, 1142, 1143], "ζ = 1/3*": [-52, -52, 79, 79, 79, 80, 96, 96, 106, 106, 116, 124, 126, 126, 141, 142, 142, 151, 159, 159, 166, 172, "…", 1067, 1090, 1090, 1111, 1122, 1122, 1133], "ζ = 3/8*": [-52, -49, 76, 77, 81, 84, 94, 97, 105, 106, 116, 121, 126, 129, 139, "…", 1094, 1109, 1121, 1122, 1134], "ζ = 1/2": [-45, -30, 71, 74, 82, 86, 90, 95, 102, 110, 117, 118, 121, 135, 135, "…", 1100, 1104, 1114, 1122, 1140]}, "(0, 0, ζ)": {"ζ = 0": [0, 0, 0, 42, 71, 83, 83, 106, 106, 125, 125, 126, 127, 144, 144, 147, 156, 156, 159, 167, 168, 168, 175, 175, "…", 1078, 1091, 1091, 1100, 1100, 1136, 1142], "ζ = 1/4*": [34, 34, 47, 56, 75, 89, 89, 95, 95, 119, 119, 126, 128, 149, 149, 150, 161, 161, 162, 169, 169, 171, "…", 1075, 1092, 1092, 1099, 1099, 1137, 1142], "ζ = 1/2": [56, 56, 66, 66, 66, 66, 105, 105, 105, 105, 118, 118, 136, 136, 158, 158, 158, 158, 161, 161, 177, 177, 177, 177, 188, 188, 189, 189, 189, 189, 206, 206, 206, 206, 214, 214, 228, 228, 228, 228, 249, 249, 249, 249, 259, 259, "…", 1034, 1034, 1058, 1058, 1058, 1058, 1068, 1068, 1096, 1096, 1096, 1096, 1140, 1140]}}, "density_of_states": {"bin_width_cm-1": 100, "percent_of_modes": [5, 17, 18, 7, 14, 12, 7, 0, 0, 8, 8, 3], "percent_imaginary": 1.2}, "mean_frequency_cm-1": null, "zero_point_energy_meV_per_atom": null, "vibrational_entropy_J_per_K_mol_atoms": null, "isochoric_heat_capacity_J_per_K_mol_atoms": null}, "structure": {"cell": {"a": 7.493, "c": 9.98}, "sites": [["Li", "6c", 0.0415, 0.234, 0], ["Ca", "6c", 0.0157, 0.533, 0.2226], ["P", "2a", 0, 0, 0.245], ["P", "2b", "1/3", "2/3", 0.5002], ["P", "2b", "1/3", "2/3", 0.9287], ["O", "2a", 0, 0, 0.3998], ["O", "2b", "1/3", "2/3", 0.0829], ["O", "2b", "1/3", "2/3", 0.3452], ["O", "6c", 0.1036, 0.8786, 0.1917], ["O", "6c", 0.1646, 0.4589, 0.5543], ["O", "6c", 0.2144, 0.4464, 0.8718]], "relaxed_in": "r²SCAN", "starting_structure": "a measured one from the Crystallography Open Database"}, "ground_state": {"method": "r²SCAN", "program": "our DFT code", "energy_above_hull_meV_per_atom": 4, "magnetic_order": "none"}, "notes_on_the_results": {"notes": ["There are imaginary modes at 2 of the 4 wavevectors that were calculated. The lowest calculated mode is 45i cm⁻¹ at M. It has 70% of its kinetic energy on O and 26% on Ca, and moves the atoms mostly perpendicular to c. O moves furthest. So the crystal would distort at 0 K, unless zero-point motion prevents it. Heat can make such a structure stable, which harmonic phonons can't show.", "The sums over the modes don't count as values, since they need every mode to be real. With every imaginary mode, which is 1.2% of all, taken as a real one of the same size, the sums over the zone give a mean frequency of 467 cm⁻¹, a zero-point energy of 86.9 meV per atom, and at 298 K an entropy of 16.8 and a heat capacity of 16.7 J/(K·mol of atoms). The lowest gap in the spectrum runs from 342 to 355 cm⁻¹."]}, "run_times": {"this_property": ["Our DFT code, r²SCAN single point (42 atoms, 24 k-points): 27 s on 4 vCPUs (AMD EPYC).", "Our DFT code, r²SCAN single point, 189 runs: from 10 s (42 atoms, 24 k-points) to 27 s (84 atoms, 12 k-points) on 16 vCPUs (AMD EPYC), summing to 64 min.", "Our DFT code, r²SCAN DFPT permittivity and Born charges with their ground state (42 atoms, 3×3×3 k-mesh, further k-points of its own for the field's response): 24 s on 16 vCPUs (AMD EPYC).", "phonopy, phonon spectrum and thermal properties from given force constants (42 atoms): 36 s on 4 vCPUs (Intel Xeon).", "phonopy, phonon density of states from given force constants (42 atoms): 10 s on 4 vCPUs (Intel Xeon).", "phonopy, phonon dispersion from given force constants (42 atoms): 3 s on 4 vCPUs (Intel Xeon).", "Together these used 17 vCPU-hours."]}}